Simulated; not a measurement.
{"formula": "Li3Mg2MoO6", "space_group": "C2/m", "property": "electric field gradients and quadrupole couplings", "method": {"name": "r²SCAN+U (U = 2.7 eV on Mo)", "program": "dft", "known_error": "In our tests on 74 crystals, none a known magnet or with a U, 83 quadrupole couplings lay typically 10% from the measured ones, but small ones can be far off, and in four salts with nearly degenerate d orbitals Fe's Mössbauer splittings were mostly 1.6 to 3 times too large."}, "notes": ["The gradients are for atoms at rest. Vzz is the tensor's principal value of largest size. A coupling is the size of eQVzz/h, for the isotope's tabulated quadrupole moment Q (Stone, IAEA, INDC(NDS)-0833, 2021). A site's number counts its element's sites in the structure's order.", "The gradients are those of the magnetic state, whose order, uneven filling of the orbitals or slight distortion can give a site a gradient or an asymmetry that the structure's symmetry forbids. Where it makes a site's atoms differ, the largest is given. An NQR line leaves out the hyperfine field of that order, which would split it.", "The remaining notes are on the crystal's structure and ground state.", "The gap in r²SCAN+U may be too narrow, but a U on Mo or W can also open a gap in a crystal that is really a metal.", "r²SCAN+U can choose the wrong magnetic order, or give one to a crystal that really has none.", "A U can give moments to a compound with one d electron that really has none, as it does the metal SrVO₃, and VO₂, whose ions really pair."], "caution": "Some of these results are doubtful; see the notes after them.", "values": {"sites": {"Li1": {"Vzz_1e21_V_per_m2": 0.12, "asymmetry": 0.4, "isotope": "7Li", "quadrupole_coupling_size_MHz": 0.116, "highest_NQR_line_MHz": 0.06}, "Li2": {"Vzz_1e21_V_per_m2": -0.094, "asymmetry": 0.61, "isotope": "7Li", "quadrupole_coupling_size_MHz": 0.09, "highest_NQR_line_MHz": 0.048}, "Mg": {"Vzz_1e21_V_per_m2": -0.41, "asymmetry": 0.95, "Vzz_axis": "towards a neighbouring O", "isotope": "25Mg", "quadrupole_coupling_size_MHz": 1.99, "highest_NQR_line_MHz": 0.53}, "Mo": {"Vzz_1e21_V_per_m2": 6.09, "asymmetry": 0.24, "isotope": "95Mo", "quadrupole_coupling_size_MHz": 3.24, "highest_NQR_line_MHz": 0.961}, "O1": {"Vzz_1e21_V_per_m2": -0.67, "asymmetry": 0.49, "isotope": "17O", "quadrupole_coupling_size_MHz": 0.415, "highest_NQR_line_MHz": 0.119}, "O2": {"Vzz_1e21_V_per_m2": 2.85, "asymmetry": 0.97, "isotope": "17O", "quadrupole_coupling_size_MHz": 1.77, "highest_NQR_line_MHz": 0.469}}}, "structure": {"cell": {"a": 5.121, "b": 9.021, "c": 5.085, "beta": 108.82}, "sites": [["Li", "2a", 0, 0, 0], ["Li", "4g", 0, 0.3205, 0], ["Mg", "4h", 0, 0.1703, 0.5], ["Mo", "2d", 0, 0.5, 0.5], ["O", "4i", 0.2595, 0, 0.72], ["O", "8j", 0.2374, 0.3384, 0.7341]], "relaxed_in": "r²SCAN+U (U = 2.7 eV on Mo)", "starting_structure": "a calculated one from the Alexandria database"}, "ground_state": {"method": "r²SCAN+U", "program": "dft", "energy_above_hull_meV_per_atom": 30, "magnetic_order": "antiferromagnetic"}, "notes_on_the_results": {"notes": ["Where the asymmetry is near 1, Vzz's sign and axis say little.", "The remaining notes are on the crystal's structure and ground state.", "The electrons with a U may settle in several states, and this is the lowest that a search found in this cell."]}, "run_times": {"this_property": ["r²SCAN+U single point with electric field gradients (24 atoms, 192 k-points, spin-polarised): 36 s on 16 vCPUs (Intel Xeon)."]}}